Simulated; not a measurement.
{"material": "amorphous La₀.₈Al₀.₂O₁.₂₉N₀.₁₄ on Si₃Ge", "family": "amorphous insulators on silicon, germanium and other cubic channels", "design": {"channel": "Si3Ge", "host": "La", "guest": "Al", "share": 0.2, "nitrogen": 0.1}, "what": "one periodic stack of amorphous La₀.₈Al₀.₂O₁.₂₉N₀.₁₄ and Si₃Ge(001), with two interfaces", "formula": "Al9La36Ge24N7O73Si64", "method": "A stack is periodic, with two abrupt interfaces on Si₃Ge(001), and has no native oxide, interlayer, hydrogen or fixed charge. The insulator has just enough extra anions to take the electrons of the faces' cut bonds. The channel is an unstrained, ordered cell of eight atoms, and not a random alloy. The insulator was melted and quenched between the faces by the learned potential PET-MAD, with every mass set to 25 u, under restraints that keep the channel whole, its back bonds free of anions, the anions apart and the film unpolarised. Then r²SCAN relaxed it for up to about eight steps at one k-point, with the channel's inner planes held, and lined up the two sides by the potentials at their atoms. The insulator's edges are medians over 6 cells of the glass alone, which PET-MAD quenched and r²SCAN relaxed. They are from PBE0 with 1/ε∞ of exact exchange, in one snapshot of PET-MAD's zero-point and 300 K vibrations. The channel's edges are HSE06's at r²SCAN's lattice, with the valence edge raised as spin–orbit coupling raises r²SCAN's. The code is our DFT code, but for the channel's lattice and spin–orbit shift and the glass's ε∞, which are VASP's.", "check_against_measurements": {"summary": "This method failed its check, against internal photoemission from one group on 12 channels and photoemission from seven groups on silicon. Between channels, a change in the insulator's conduction edge over the channel's valence edge was 0.68 eV off (root mean square), where 0.5 was allowed and predicting no change gives 0.70. A change of insulator was 0.69 eV off for electrons, against 0.64, and 0.87 for holes, against 0.92. Without silica, both were about twice as far off as predicting no change. Against internal photoemission, the conduction edges of insulators other than silica lay 0.5 eV too low on silicon, on average, and 0.5 eV too high on germanium. Barriers for holes were 0.7 eV too high on average, and Al₂O₃'s and HfO₂'s on silicon 0.9 to 2.3 eV too high. Nine of the alloy channels weren't compared, SiGe among them. The channel's gap, which the barrier for electrons subtracts, is unchecked, as are the density, the permittivity and the bonds.", "properties": {}}, "caveats": ["The potential feels no long-range field, and it sets where the ions near the interface end up, and so the interface's dipole. Melting eight pairs again in r²SCAN moved their mean barriers by up to 0.7 eV, and the standard errors leave that out.", "A stack has a gap if r²SCAN gives it over 0.3 eV at its one k-point. The others are averaged in, and the mean is unsound if they are the majority.", "By our own rule, a cell is partly crystallised if its cations' strongest Bragg peak is over half a perfect crystal's. Glassy ones have 0.15 to 0.4 of it, and some lie between.", "The hybrid's gaps of these glasses can miss those of real films by about 2 eV either way. Silica's is 9.9 eV against a measured 8.9 (Afanas'ev and Stesmans, 2000)."], "against_photoemission": "This very pair wasn't compared. In the check's AlLaO₃ on Si, the insulator's conduction edge over the channel's valence edge is within 0.1 eV of one group's measured value, and the barrier for holes is 0.36 eV above what follows from that group's gap of the insulator. Nitrogen moves the valence edge, and this design may miss by another amount.", "this_stack": {"electron_barrier_ev": 1.787, "hole_barrier_ev": 1.475, "r2scan_gap_at_one_k_point_ev": 0.11}, "mean_of_all_stacks": {"electron_barrier_ev": 1.719, "hole_barrier_ev": 1.539, "percent_with_a_gap": 80.0}, "partly_crystallised": false, "strongest_bragg_peak_of_the_cations": 0.172, "mean_atom_of_the_channel_faces": {"bonds_to_insulator_anions": 1.75, "bonds_to_insulator_cations": 0.0, "bonds_along_the_face": 0.25, "share_with_under_four_bonds": 0.0}, "largest_force_left_ev_angstrom": 1.571, "quench_ps": 14.1, "structure_from_learned_potential": {"lattice_angstrom": [[10.99, 0.0, 0.0], [0.0, 10.99, 0.0], [0.0, 0.0, 33.43]], "sites_fractional": [["Si", 0.0507, 0.045, 0.4088], ["Si", 0.2137, 0.1988, 0.4082], ["Si", 0.9938, 0.4742, 0.4078], ["Si", 0.2783, 0.76, 0.4157], ["Si", 0.4819, 0.9722, 0.4142], ["Si", 0.7842, 0.2642, 0.4124], ["Si", 0.523, 0.5173, 0.4121], ["Si", 0.7333, 0.72, 0.4151], ["Ge", 0.1315, 0.3623, 0.3678], ["Si", 0.3786, 0.1163, 0.3717], ["Ge", 0.1303, 0.8697, 0.3743], ["Si", 0.3856, 0.6287, 0.3708], ["Ge", 0.6271, 0.3662, 0.3735], ["Si", 0.8875, 0.1252, 0.3698], ["Ge", 0.6267, 0.8665, 0.3733], ["Si", 0.8811, 0.625, 0.3724], ["Si", 0.9993, 0.2491, 0.3264], ["Ge", 0.2511, 0.9968, 0.3289], ["Si", 0.0009, 0.7511, 0.3307], ["Ge", 0.2554, 0.5031, 0.3295], ["Si", 0.4989, 0.2469, 0.3307], ["Ge", 0.7518, 0.9993, 0.3308], ["Si", 0.5022, 0.7513, 0.3283], ["Ge", 0.7513, 0.4991, 0.3301], ["Si", 0.1236, 0.1264, 0.2877], ["Si", 0.3764, 0.3736, 0.2877], ["Si", 0.1236, 0.6264, 0.2877], ["Si", 0.3764, 0.8736, 0.2877], ["Si", 0.6236, 0.1264, 0.2877], ["Si", 0.8764, 0.3736, 0.2877], ["Si", 0.6236, 0.6264, 0.2877], ["Si", 0.8764, 0.8736, 0.2877], ["Si", 0.9986, 0.0014, 0.2475], ["Si", 0.2514, 0.2486, 0.2475], ["Si", 0.9986, 0.5014, 0.2475], ["Si", 0.2514, 0.7486, 0.2475], ["Si", 0.4986, 0.0014, 0.2475], ["Si", 0.7514, 0.2486, 0.2475], ["Si", 0.4986, 0.5014, 0.2475], ["Si", 0.7514, 0.7486, 0.2475], ["Ge", 0.1236, 0.3736, 0.2064], ["Si", 0.3764, 0.1264, 0.2064], ["Ge", 0.1236, 0.8736, 0.2064], ["Si", 0.3764, 0.6264, 0.2064], ["Ge", 0.6236, 0.3736, 0.2064], ["Si", 0.8764, 0.1264, 0.2064], ["Ge", 0.6236, 0.8736, 0.2064], ["Si", 0.8764, 0.6264, 0.2064], ["Si", 0.9986, 0.2486, 0.1644], ["Ge", 0.2514, 0.0014, 0.1644], ["Si", 0.9986, 0.7486, 0.1644], ["Ge", 0.2514, 0.5014, 0.1644], ["Si", 0.4986, 0.2486, 0.1644], ["Ge", 0.7514, 0.0014, 0.1644], ["Si", 0.4986, 0.7486, 0.1644], ["Ge", 0.7514, 0.5014, 0.1644], ["Si", 0.1236, 0.1264, 0.1233], ["Si", 0.3764, 0.3736, 0.1233], ["Si", 0.1236, 0.6264, 0.1233], ["Si", 0.3764, 0.8736, 0.1233], ["Si", 0.6236, 0.1264, 0.1233], ["Si", 0.8764, 0.3736, 0.1233], ["Si", 0.6236, 0.6264, 0.1233], ["Si", 0.8764, 0.8736, 0.1233], ["Si", 0.0074, 0.999, 0.0838], ["Si", 0.2502, 0.2467, 0.0827], ["Si", 0.9972, 0.5069, 0.0826], ["Si", 0.2536, 0.7462, 0.0826], ["Si", 0.5022, 0.0025, 0.0827], ["Si", 0.7479, 0.2489, 0.0829], ["Si", 0.5071, 0.4973, 0.0817], ["Si", 0.7518, 0.7468, 0.0806], ["Ge", 0.1242, 0.3786, 0.0429], ["Si", 0.3773, 0.1245, 0.0418], ["Ge", 0.13, 0.8725, 0.0414], ["Si", 0.3932, 0.6348, 0.0425], ["Ge", 0.6233, 0.3645, 0.037], ["Si", 0.8929, 0.1377, 0.0461], ["Ge", 0.6287, 0.8803, 0.04], ["Si", 0.8771, 0.6244, 0.0371], ["Si", 0.9619, 0.2972, 0.0035], ["Ge", 0.2763, 0.9801, 0.9979], ["Si", 0.99, 0.7723, 0.9983], ["Ge", 0.2796, 0.4888, 0.0049], ["Si", 0.4695, 0.2592, 0.9954], ["Ge", 0.7908, 0.9997, 0.004], ["Si", 0.4889, 0.7745, 0.9961], ["Ge", 0.7905, 0.453, 0.9972], ["O", 0.3748, 0.8714, 0.4285], ["O", 0.1187, 0.3378, 0.5216], ["N", 0.3849, 0.8704, 0.9744], ["O", 0.3724, 0.0047, 0.7255], ["O", 0.0073, 0.8732, 0.6493], ["La", 0.1497, 0.437, 0.5817], ["La", 0.6931, 0.4751, 0.6889], ["La", 0.8345, 0.2625, 0.9096], ["O", 0.7674, 0.926, 0.7405], ["O", 0.8797, 0.3805, 0.4192], ["O", 0.6654, 0.3822, 0.8476], ["O", 0.9245, 0.1791, 0.807], ["La", 0.3719, 0.4121, 0.6902], ["La", 0.2712, 0.0421, 0.8913], ["N", 0.9749, 0.3936, 0.8713], ["O", 0.6573, 0.9575, 0.5323], ["O", 0.2237, 0.9082, 0.5186], ["La", 0.2299, 0.9145, 0.6656], ["O", 0.5558, 0.3134, 0.7098], ["O", 0.0587, 0.491, 0.4506], ["O", 0.9383, 0.1135, 0.5305], ["O", 0.9996, 0.2721, 0.9576], ["La", 0.4386, 0.9496, 0.5161], ["O", 0.5051, 0.1971, 0.9536], ["La", 0.8378, 0.7534, 0.7932], ["O", 0.5771, 0.8591, 0.6878], ["O", 0.1656, 0.4959, 0.6927], ["O", 0.1828, 0.7154, 0.8001], ["O", 0.1579, 0.0808, 0.8277], ["O", 0.7171, 0.478, 0.7583], ["La", 0.0593, 0.6449, 0.6549], ["La", 0.8599, 0.3827, 0.8047], ["La", 0.3428, 0.5978, 0.8251], ["O", 0.628, 0.1504, 0.7881], ["Al", 0.6438, 0.8343, 0.5655], ["O", 0.7216, 0.7097, 0.5448], ["O", 0.0386, 0.633, 0.5843], ["Al", 0.2794, 0.1345, 0.7233], ["La", 0.5089, 0.3013, 0.884], ["O", 0.8858, 0.1566, 0.6251], ["La", 0.3437, 0.171, 0.6056], ["O", 0.7286, 0.8635, 0.9041], ["La", 0.4122, 0.6309, 0.6058], ["O", 0.2757, 0.2556, 0.8828], ["La", 0.0584, 0.3059, 0.6919], ["O", 0.8588, 0.3713, 0.5627], ["Al", 0.8296, 0.722, 0.5057], ["O", 0.3616, 0.1274, 0.5395], ["O", 0.7531, 0.461, 0.9453], ["La", 0.1009, 0.5933, 0.7536], ["La", 0.9199, 0.365, 0.4981], ["O", 0.655, 0.0786, 0.6625], ["La", 0.5803, 0.0587, 0.7301], ["O", 0.1347, 0.063, 0.7299], ["La", 0.2329, 0.9002, 0.7831], ["La", 0.2588, 0.4586, 0.4766], ["O", 0.9278, 0.84, 0.5221], ["La", 0.267, 0.7183, 0.9211], ["O", 0.2385, 0.7809, 0.718], ["O", 0.262, 0.206, 0.676], ["O", 0.8902, 0.8779, 0.9842], ["O", 0.6906, 0.878, 0.6138], ["Al", 0.7679, 0.1875, 0.6614], ["O", 0.2313, 0.689, 0.4546], ["O", 0.8936, 0.6733, 0.8774], ["O", 0.6584, 0.1547, 0.8883], ["La", 0.7055, 0.0221, 0.8381], ["La", 0.9496, 0.8643, 0.9054], ["N", 0.9334, 0.9263, 0.8131], ["Al", 0.88, 0.3141, 0.6111], ["O", 0.3331, 0.4045, 0.6145], ["O", 0.9613, 0.5735, 0.8083], ["O", 0.1619, 0.8628, 0.8886], ["O", 0.2285, 0.539, 0.9582], ["O", 0.8488, 0.2075, 0.7064], ["La", 0.4462, 0.7186, 0.7233], ["O", 0.1515, 0.0876, 0.5918], ["O", 0.9362, 0.0786, 0.8848], ["La", 0.9281, 0.0564, 0.7504], ["O", 0.4194, 0.8006, 0.7946], ["La", 0.9645, 0.9961, 0.5894], ["O", 0.8992, 0.5796, 0.5102], ["O", 0.0604, 0.3738, 0.7616], ["O", 0.0559, 0.7367, 0.9573], ["O", 0.2345, 0.2371, 0.4544], ["La", 0.5806, 0.9855, 0.9323], ["Al", 0.9973, 0.0647, 0.8368], ["La", 0.5459, 0.3589, 0.7795], ["O", 0.0161, 0.0317, 0.4555], ["O", 0.6318, 0.6144, 0.425], ["O", 0.4506, 0.4653, 0.4494], ["O", 0.5714, 0.7144, 0.9616], ["Al", 0.5747, 0.9487, 0.6436], ["O", 0.7723, 0.2166, 0.4578], ["Al", 0.4992, 0.8253, 0.842], ["O", 0.6554, 0.8139, 0.8247], ["La", 0.1242, 0.7326, 0.5206], ["O", 0.2129, 0.0578, 0.9577], ["N", 0.4744, 0.9748, 0.8681], ["La", 0.8055, 0.8192, 0.6801], ["La", 0.8378, 0.5741, 0.5836], ["O", 0.2579, 0.5673, 0.5373], ["O", 0.825, 0.6319, 0.6504], ["O", 0.3945, 0.3846, 0.8287], ["La", 0.6758, 0.6598, 0.9018], ["O", 0.4892, 0.793, 0.5662], ["N", 0.4608, 0.6893, 0.8745], ["La", 0.2039, 0.2858, 0.8108], ["O", 0.757, 0.0814, 0.9609], ["O", 0.7813, 0.7749, 0.4575], ["Al", 0.0015, 0.5611, 0.8607], ["O", 0.3735, 0.3682, 0.9837], ["La", 0.1461, 0.3808, 0.9164], ["La", 0.8076, 0.0149, 0.4873], ["O", 0.7387, 0.3307, 0.6383], ["O", 0.2539, 0.7296, 0.6328], ["O", 0.1625, 0.5694, 0.8748], ["N", 0.5034, 0.5748, 0.6693], ["O", 0.9428, 0.708, 0.7252], ["O", 0.3272, 0.2453, 0.7571], ["N", 0.9977, 0.408, 0.6341], ["La", 0.1537, 0.1132, 0.513], ["O", 0.3977, 0.5352, 0.7548], ["O", 0.426, 0.9919, 0.6307], ["O", 0.5442, 0.0161, 0.4547]]}, "structure_after_r2scan": {"lattice_angstrom": [[10.99, 0.0, 0.0], [0.0, 10.99, 0.0], [0.0, 0.0, 33.43]], "sites_fractional": [["Si", 0.0413, 0.0477, 0.4087], ["Si", 0.2054, 0.1988, 0.4089], ["Si", 0.9872, 0.4768, 0.4085], ["Si", 0.2736, 0.7611, 0.4159], ["Si", 0.4774, 0.9726, 0.4142], ["Si", 0.7765, 0.2678, 0.4106], ["Si", 0.5131, 0.5189, 0.4131], ["Si", 0.7234, 0.7215, 0.4153], ["Ge", 0.1281, 0.3656, 0.3687], ["Si", 0.3734, 0.1187, 0.3726], ["Ge", 0.1246, 0.8715, 0.3744], ["Si", 0.3793, 0.6297, 0.3701], ["Ge", 0.6195, 0.3699, 0.3726], ["Si", 0.8811, 0.1265, 0.3685], ["Ge", 0.6223, 0.8682, 0.3726], ["Si", 0.8758, 0.6282, 0.373], ["Si", 0.9987, 0.2498, 0.327], ["Ge", 0.2498, 0.9965, 0.3296], ["Si", 0.9988, 0.7503, 0.331], ["Ge", 0.2532, 0.5021, 0.3295], ["Si", 0.4956, 0.2453, 0.3307], ["Ge", 0.7494, 0.9986, 0.3302], ["Si", 0.5, 0.7498, 0.3285], ["Ge", 0.7498, 0.4999, 0.3306], ["Si", 0.1236, 0.1264, 0.2877], ["Si", 0.3764, 0.3736, 0.2877], ["Si", 0.1236, 0.6264, 0.2877], ["Si", 0.3764, 0.8736, 0.2877], ["Si", 0.6236, 0.1264, 0.2877], ["Si", 0.8764, 0.3736, 0.2877], ["Si", 0.6236, 0.6264, 0.2877], ["Si", 0.8764, 0.8736, 0.2877], ["Si", 0.9986, 0.0014, 0.2475], ["Si", 0.2514, 0.2486, 0.2475], ["Si", 0.9986, 0.5014, 0.2475], ["Si", 0.2514, 0.7486, 0.2475], ["Si", 0.4986, 0.0014, 0.2475], ["Si", 0.7514, 0.2486, 0.2475], ["Si", 0.4986, 0.5014, 0.2475], ["Si", 0.7514, 0.7486, 0.2475], ["Ge", 0.1236, 0.3736, 0.2064], ["Si", 0.3764, 0.1264, 0.2064], ["Ge", 0.1236, 0.8736, 0.2064], ["Si", 0.3764, 0.6264, 0.2064], ["Ge", 0.6236, 0.3736, 0.2064], ["Si", 0.8764, 0.1264, 0.2064], ["Ge", 0.6236, 0.8736, 0.2064], ["Si", 0.8764, 0.6264, 0.2064], ["Si", 0.9986, 0.2486, 0.1644], ["Ge", 0.2514, 0.0014, 0.1644], ["Si", 0.9986, 0.7486, 0.1644], ["Ge", 0.2514, 0.5014, 0.1644], ["Si", 0.4986, 0.2486, 0.1644], ["Ge", 0.7514, 0.0014, 0.1644], ["Si", 0.4986, 0.7486, 0.1644], ["Ge", 0.7514, 0.5014, 0.1644], ["Si", 0.1236, 0.1264, 0.1233], ["Si", 0.3764, 0.3736, 0.1233], ["Si", 0.1236, 0.6264, 0.1233], ["Si", 0.3764, 0.8736, 0.1233], ["Si", 0.6236, 0.1264, 0.1233], ["Si", 0.8764, 0.3736, 0.1233], ["Si", 0.6236, 0.6264, 0.1233], ["Si", 0.8764, 0.8736, 0.1233], ["Si", 0.0038, 0.0021, 0.0838], ["Si", 0.2475, 0.2487, 0.0824], ["Si", 0.9991, 0.5049, 0.0826], ["Si", 0.251, 0.7478, 0.0835], ["Si", 0.5008, 0.0027, 0.0828], ["Si", 0.7472, 0.2494, 0.0835], ["Si", 0.5048, 0.498, 0.0826], ["Si", 0.7502, 0.7482, 0.0814], ["Ge", 0.1223, 0.3779, 0.0404], ["Si", 0.3741, 0.1246, 0.0425], ["Ge", 0.1266, 0.8744, 0.0425], ["Si", 0.3878, 0.6334, 0.0439], ["Ge", 0.6217, 0.3665, 0.0387], ["Si", 0.887, 0.138, 0.0449], ["Ge", 0.6243, 0.8776, 0.0401], ["Si", 0.8757, 0.6251, 0.0392], ["Si", 0.9536, 0.2987, 0.0028], ["Ge", 0.274, 0.9796, 0.9994], ["Si", 0.9854, 0.7721, 0.0012], ["Ge", 0.2799, 0.492, 0.0032], ["Si", 0.4696, 0.26, 0.9982], ["Ge", 0.781, 0.9996, 0.0035], ["Si", 0.4841, 0.7668, 0.9981], ["Ge", 0.7887, 0.4574, 0.0008], ["O", 0.3716, 0.8707, 0.4282], ["O", 0.0947, 0.3385, 0.521], ["N", 0.3799, 0.8655, 0.9781], ["O", 0.3263, 0.0121, 0.7239], ["O", 0.9673, 0.8819, 0.6472], ["La", 0.1127, 0.4439, 0.5812], ["La", 0.6613, 0.4841, 0.6886], ["La", 0.8083, 0.281, 0.9073], ["O", 0.7407, 0.9362, 0.7374], ["O", 0.8737, 0.3811, 0.4174], ["O", 0.6549, 0.413, 0.8684], ["O", 0.8732, 0.1835, 0.8094], ["La", 0.3348, 0.4187, 0.687], ["La", 0.2466, 0.0437, 0.8889], ["N", 0.9578, 0.3991, 0.8706], ["O", 0.6353, 0.9664, 0.5327], ["O", 0.203, 0.9087, 0.515], ["La", 0.1841, 0.9358, 0.6622], ["O", 0.5174, 0.3263, 0.7086], ["O", 0.0466, 0.4946, 0.4518], ["O", 0.9081, 0.126, 0.5281], ["O", 0.9776, 0.2783, 0.9555], ["La", 0.4136, 0.9571, 0.5151], ["O", 0.5059, 0.1968, 0.9567], ["La", 0.8164, 0.771, 0.7868], ["O", 0.5351, 0.8668, 0.687], ["O", 0.128, 0.5026, 0.692], ["O", 0.1542, 0.7207, 0.8006], ["O", 0.1293, 0.1023, 0.8279], ["O", 0.6772, 0.4803, 0.7609], ["La", 0.0271, 0.6581, 0.6553], ["La", 0.834, 0.3975, 0.8028], ["La", 0.3179, 0.6223, 0.8242], ["O", 0.5951, 0.1618, 0.7872], ["Al", 0.616, 0.8435, 0.5653], ["O", 0.6982, 0.7205, 0.5455], ["O", 0.0151, 0.6434, 0.5843], ["Al", 0.2407, 0.1469, 0.7228], ["La", 0.4813, 0.3186, 0.8904], ["O", 0.8385, 0.1627, 0.6252], ["La", 0.3075, 0.1803, 0.6042], ["O", 0.7081, 0.8537, 0.9025], ["La", 0.3781, 0.6384, 0.6031], ["O", 0.2558, 0.2629, 0.885], ["La", 0.0189, 0.3176, 0.6901], ["O", 0.8266, 0.375, 0.5612], ["Al", 0.8076, 0.7311, 0.5069], ["O", 0.3302, 0.1322, 0.5387], ["O", 0.7515, 0.4692, 0.9492], ["La", 0.0724, 0.5977, 0.7534], ["La", 0.896, 0.3671, 0.4981], ["O", 0.6108, 0.0889, 0.665], ["La", 0.5389, 0.0469, 0.7322], ["O", 0.0922, 0.0832, 0.7285], ["La", 0.1772, 0.9109, 0.7791], ["La", 0.2449, 0.4556, 0.4786], ["O", 0.9045, 0.8507, 0.5227], ["La", 0.2508, 0.7395, 0.9214], ["O", 0.17, 0.7954, 0.7171], ["O", 0.2249, 0.2153, 0.6751], ["O", 0.8838, 0.8762, 0.9875], ["O", 0.6532, 0.8912, 0.6141], ["Al", 0.7206, 0.2011, 0.6611], ["O", 0.2238, 0.6876, 0.4536], ["O", 0.8773, 0.6718, 0.8857], ["O", 0.6038, 0.1522, 0.8845], ["La", 0.6965, 0.046, 0.8354], ["La", 0.9237, 0.8723, 0.9103], ["N", 0.9311, 0.9382, 0.8029], ["Al", 0.8395, 0.3189, 0.6101], ["O", 0.2957, 0.4119, 0.6136], ["O", 0.9286, 0.5886, 0.8106], ["O", 0.1265, 0.8767, 0.8891], ["O", 0.2418, 0.5441, 0.9552], ["O", 0.8043, 0.2355, 0.7047], ["La", 0.3829, 0.7277, 0.7148], ["O", 0.1163, 0.0809, 0.593], ["O", 0.899, 0.0746, 0.8803], ["La", 0.887, 0.081, 0.747], ["O", 0.389, 0.8183, 0.7868], ["La", 0.921, 0.0038, 0.588], ["O", 0.879, 0.5894, 0.5099], ["O", 0.0222, 0.3795, 0.7639], ["O", 0.0484, 0.7371, 0.9596], ["O", 0.2231, 0.2352, 0.4553], ["La", 0.5614, 0.9706, 0.9308], ["Al", 0.9709, 0.0724, 0.8335], ["La", 0.5048, 0.3619, 0.7762], ["O", 0.9973, 0.0337, 0.4544], ["O", 0.6225, 0.6153, 0.425], ["O", 0.4399, 0.4665, 0.45], ["O", 0.5606, 0.7034, 0.9627], ["Al", 0.5349, 0.9602, 0.6434], ["O", 0.7562, 0.223, 0.4558], ["Al", 0.4798, 0.8418, 0.8298], ["O", 0.6311, 0.8539, 0.8143], ["La", 0.0984, 0.7345, 0.5185], ["O", 0.2097, 0.0474, 0.9574], ["N", 0.4274, 0.9196, 0.8748], ["La", 0.7657, 0.8262, 0.677], ["La", 0.8109, 0.5783, 0.5834], ["O", 0.234, 0.5715, 0.5373], ["O", 0.7881, 0.6394, 0.6484], ["O", 0.3758, 0.4082, 0.8318], ["La", 0.6704, 0.645, 0.9043], ["O", 0.4618, 0.8015, 0.5635], ["N", 0.4289, 0.7528, 0.8733], ["La", 0.1786, 0.3054, 0.8128], ["O", 0.7481, 0.0635, 0.9576], ["O", 0.7641, 0.7814, 0.4577], ["Al", 0.9795, 0.569, 0.8617], ["O", 0.3803, 0.3729, 0.9851], ["La", 0.1273, 0.3948, 0.9176], ["La", 0.7799, 0.0207, 0.4857], ["O", 0.6957, 0.342, 0.6355], ["O", 0.2357, 0.741, 0.6379], ["O", 0.1419, 0.578, 0.8745], ["N", 0.4692, 0.5817, 0.6678], ["O", 0.9008, 0.7015, 0.7238], ["O", 0.2937, 0.2528, 0.7579], ["N", 0.9577, 0.4141, 0.6326], ["La", 0.125, 0.112, 0.5129], ["O", 0.3356, 0.5502, 0.7543], ["O", 0.3878, 0.0026, 0.6293], ["O", 0.5401, 0.0176, 0.4545]]}, "definitions": "The barrier for holes is the channel's valence edge less the insulator's, and that for electrons is the insulator's conduction edge less the channel's. By our own rule, the glass's valence edge passes over one filled level for every 20 anions, which in oxides usually puts it 0.2 to 0.7 eV under the highest, and with nitrogen can put it further. Its conduction edge passes over up to as many empty levels that are spread over fewer than ten atoms.", "run_times": ["r²SCAN and HSE06 on the channel's crystal in our DFT code (8 atoms): 120 s on 16 vCPUs (Intel Xeon).", "melt, quench and vibrations of the glass with PET-MAD, 6 runs (97 atoms): 1,445 to 1,793 s each on 4 vCPUs (AMD EPYC).", "r²SCAN relaxation of the glass in our DFT code, 6 runs (97 atoms): 278 to 640 s each on 16 vCPUs (AMD EPYC, Intel Xeon).", "levels of the glass in our DFT code, once with HSE06 and twice with dielectric-dependent PBE0, 6 runs (97 atoms): 256 to 972 s each on 16 vCPUs (AMD EPYC, Intel Xeon).", "melt and quench of the insulator on the channel with PET-MAD, 10 runs (213 atoms): 917 to 1,190 s each on 16 vCPUs (AMD EPYC, Intel Xeon).", "r²SCAN relaxation of the stack in our DFT code, 10 runs (213 atoms): 337 to 644 s each on 16 vCPUs (Intel Xeon)."]}